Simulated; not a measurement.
{"step": "SiH2Cl2* → SiHCl2* + H*", "covered_by": "PF3*, 3 in the cell, or 2.9 a nm²", "face": "δ-Ni₂Si(100)", "about": "Part of a network of reactions for the thermal atomic layer deposition of Ni2Si on itself. The slab was cut from the crystal at rev-vdW-DF2's lattice (a = 5.016, b = 3.715, c = 7.040 Å), and is 6.9 Å thick, with its lowest 44% of atoms held and Ni outermost. In rev-vdW-DF2 it had the lowest surface energy, by only 1 to 3%, of 57 endings of 9 low-index faces that aren't polar, each in its smallest cell, at chemical potentials midway between those of the film's equilibria with its two neighbouring solids. In rev-vdW-DF2's tests of this slab with Cl, CO and an adatom, a finer k-mesh than the energies' moved an energy of adsorption by up to 0.007 eV (0.5%), a wider cell (where the site was the same) by 0.009 eV (0.7%), and more held layers by 0.07 eV (5.0%), where the percentages are of those energies' mean size. The film is taken to be this form of the crystal, though it may grow in another, or be amorphous.", "method": "Plane-wave PAW DFT in our DFT code. rev-vdW-DF2 made the structures and vibrations, from starts that learned potentials proposed, and r²SCAN+rVV10, optB88-vdW and RPBE are single points on those structures. optB88-vdW is close kin to rev-vdW-DF2, so their agreement shows little. RPBE has no dispersion, so it binds large fragments too weakly, to the slab and to each other. A star marks what is adsorbed. Energies are electronic, with no zero-point energy unless they say so. PET-MAD ran with D3 dispersion. The slab is Ni48Si24, with its lowest 32 atoms held, in a cell of 1.05 nm² by 22.5 Å, with a dipole correction. Its k-mesh is 2×2 shifted for structures and 3×3 for energies, which are extrapolated from a Gaussian smearing of 0.2 eV. Each energy had a search for lower electronic states. rev-vdW-DF2's also tested for a magnet, and the other methods have spin only where it found one. In a bond or a structure the slab's atoms are marked (s) and the layer's (l), and z is from the slab's highest atom under the layer alone. Atoms count as bonded within 1.22 times the sum of their covalent radii plus 0.1 Å, and hollows of different stacking aren't told apart. Wavenumbers are with the slab held still, so by the reduced mass the stretch of a bond to one of its atoms is too low, by up to about half where that atom is much the lighter. The layer is held still too, so the stretch of a heavy atom's bond to one of its light atoms can be several times too low. The layer's copies are spectators, and whatever the equation names is added to them. Every structure has that same count, which stay whole on the slab but are arranged anew, and its energy is taken against the layer alone, as its own search arranged it, which needn't be the lowest way. What is added can squeeze the spectators into the rest of a small cell, which can cost more than on a wide face at this coverage. Only a metal atom that is added, bare or in a complex, may bond to spectators, and not if one of its ligands is their like. Any other bond to one counts as another species, and so as another step. Whether such a layer would form, or last at a process's temperature, isn't tested here. Each reactant and product is at its lowest found, in a cell of its own with the whole layer. But SiH2Cl2* was sought by landing the free molecule, so a lower form may lie behind a barrier. A path may pass through such a form, and the values still count from the given one.", "the_layer_alone_in_rev-vdW-DF2": {"copies_by_their_bonds": {"P to 1 Ni": 3}}, "search": "The learned potential PET-MAD began 18 scans and 40 guesses with the bonds half made, tried tops in 80 further arrangements of the spectators, and refined the lowest. DFT tried 4 of its lowest paths, and a lower one may exist. Moves between sites, of the spectators too, are taken to be faster than the step.", "known_errors": ["Against 15 barriers of small molecules on Ru, Rh, Ir and NiAl, derived from measurements (three are those of functionals that match molecular beams, one of them RPBE), the mean absolute error was 0.41 eV (46% of the mean size) in rev-vdW-DF2, 0.50 (55%) in r²SCAN+rVV10, 0.35 (39%) in optB88-vdW and 0.16 (18%) in RPBE. On average rev-vdW-DF2 put the 7 from the gas 0.56 eV (77%) too low, the 5 splittings on the surface 0.29 eV (31%) too low and the 3 recombinations 0.28 eV (22%) too high. In rev-vdW-DF2, 29 differences between them of over 0.2 eV (0.87 on average) were 58% off, and 86% had the right sign. So rev-vdW-DF2 missed our pass mark (0.2 eV and 25%, with differences under 50% off and 85% right in sign). RPBE met it. Trends between faces are barely tested. No measured case had a halogen, a precursor or a large ligand, or was on Mo or a silicide.", "That check is of clean faces. Among spectators only two values were checked, water's binding among O on Ru and CO's barrier to burning among O on Rh (with 0.44 of a layer, against the measured 0.5), and the mean absolute error was 0.18 eV (20% of the mean size) in rev-vdW-DF2, 0.33 (37%) in r²SCAN+rVV10, 0.18 (21%) in optB88-vdW and 0.27 (30%) in RPBE. These are too few for a pass.", "A lower arrangement may exist. A fragment that is no step's reactant has seldom had such a start.", "Of 161 random states and tops on covered faces, a search twice as long from another seed found one lower by over 0.1 eV for 29 (18%), by 1.12 eV at most, and only a higher one for 25. It found one for 1 of the 2 that had none.", "In 14 random cases with no spin in the narrower cells, VASP's r²SCAN+rVV10 gave the saddles' heights over their two ends within 0.008 eV of this program's on average (1.0% of their mean size), and 0.04 eV at worst."], "outcome": "The top is a saddle that was converged on DFT's forces, with a negative curvature along its mode. DFT relaxations from its two sides gave the structures before and after it. Those could stop at 0.05 eV/Å, so either may be a shelf and no true minimum.", "top_above_the_reactants_eV": {"covered": {"rev-vdW-DF2": 0.04, "r²SCAN+rVV10": 0.06, "optB88-vdW": 0.05, "RPBE": 0.05, "range": "0.02 eV, of values near zero (0.02 eV without RPBE)"}, "clean": {"rev-vdW-DF2": 0.05, "r²SCAN+rVV10": 0.08, "optB88-vdW": 0.08, "RPBE": 0.08}}, "top_above_the_free_molecule_eV": {"covered": {"rev-vdW-DF2": -1.45, "r²SCAN+rVV10": -1.63, "optB88-vdW": -1.42, "RPBE": -0.31, "range": "1.32 eV, 110% of their mean size (0.21 eV without RPBE)", "signs": "agree"}, "clean": {"rev-vdW-DF2": -1.79, "r²SCAN+rVV10": -2.08, "optB88-vdW": -1.64, "RPBE": -0.94}}, "top_above_the_products_eV": {"covered": {"rev-vdW-DF2": 0.45, "r²SCAN+rVV10": 0.57, "optB88-vdW": 0.35, "RPBE": 0.32, "range": "0.25 eV, 59% of their mean size (0.22 eV without RPBE)"}, "clean": {"rev-vdW-DF2": 0.26, "r²SCAN+rVV10": 0.36, "optB88-vdW": 0.16, "RPBE": 0.15}}, "reaction_energy_eV": {"covered": {"rev-vdW-DF2": -0.41, "r²SCAN+rVV10": -0.52, "optB88-vdW": -0.29, "RPBE": -0.27, "range": "0.25 eV, 67% of their mean size (0.23 eV without RPBE)", "signs": "agree"}, "clean": {"rev-vdW-DF2": -0.21, "r²SCAN+rVV10": -0.29, "optB88-vdW": -0.08, "RPBE": -0.07}}, "rise_of_the_top_from_the_clean_face_eV": {"rev-vdW-DF2": 0.35, "r²SCAN+rVV10": 0.44, "optB88-vdW": 0.22, "RPBE": 0.63, "range": "0.41 eV, 100% of their mean size (0.22 eV without RPBE)", "signs": "agree"}, "entrance": "PET-MAD pressed the molecule through the layer onto the slab and lifted it off in several ways, and DFT relaxed only the highest point of the lowest one or two, with the height of its centre held and springs that keep its bonds from stretching far, which can raise it. A point whose layer then moved by over 0.8 Å is passed over, so the easiest way in may be lower. It lay 4.8 Å from the slab, and at -0.19 eV against the free molecule in rev-vdW-DF2. So no clear barrier over the gas was seen, but the potential may hide one further in. The layer moved by up to 0.4 Å in that relaxation, so a point further in may lie higher.", "rates": {"about": "By transition-state theory, at kT/h over the highest in free energy of the top and the two sides, with no tunnelling, diffusion or count of equivalent paths. Where two fragments meet, a constant is per site, and is to be multiplied by both coverages. The adsorbate's atoms vibrate harmonically on a rigid slab, with imaginary modes and those under 50 cm⁻¹ raised to that, which understates the entropy of what is loosely bound. They leave out the layer's own vibrations and the entropy of its arrangements.", "°C": [200, 300, 400], "forward": {"rev-vdW-DF2_zero_point_change_to_the_top_eV": -0.04, "rev-vdW-DF2_prefactor_over_the_top_at_300_°C_per_s": "9.8e+12", "log10_rate_constant_per_s": {"rev-vdW-DF2": [12.9, 13.0, 13.0], "r²SCAN+rVV10": [12.8, 12.9, 12.9], "optB88-vdW": [12.8, 12.9, 13.0], "RPBE": [12.9, 12.9, 13.0], "range": [0.1, 0.1, 0.1], "range_without_RPBE": [0.1, 0.1, 0.1]}}, "backward": {"rev-vdW-DF2_zero_point_change_to_the_top_eV": -0.03, "rev-vdW-DF2_prefactor_over_the_top_at_300_°C_per_s": "9.2e+12", "log10_rate_constant_per_s": {"rev-vdW-DF2": [8.5, 9.3, 9.9], "r²SCAN+rVV10": [7.1, 8.2, 9.0], "optB88-vdW": [9.5, 10.2, 10.6], "RPBE": [9.8, 10.4, 10.8], "range": [2.7, 2.2, 1.8], "range_without_RPBE": [2.4, 2.0, 1.6]}}, "from_the_gas": {"about": "Of an ideal gas that is trapped at every collision, and then either leaves or takes this step, on 15 sites a nm². It assumes a free way to where the path begins, which may be a ready hole in the layer, so the real chance may be orders of magnitude lower.", "collisions_per_site_and_s_at_10_Pa": [8000.0, 7300.0, 6700.0], "log10_chance_per_collision_if_the_way_in_is_free": {"rev-vdW-DF2": [0.0, 0.0, 0.0], "r²SCAN+rVV10": [0.0, 0.0, 0.0], "optB88-vdW": [0.0, 0.0, 0.0], "RPBE": [-0.8, -1.3, -1.6], "range": [0.8, 1.3, 1.6], "range_without_RPBE": [0.0, 0.0, 0.0]}}}, "in_rev-vdW-DF2": {"apart": {"SiH2Cl2*": "Si to 2 Ni; H to 1 Ni (×2); Cl to 1 Ni", "SiHCl2*": "Si to 3 Ni; H to 1 Ni; Cl to 1 Ni", "H*": "H to 2 Ni"}, "along_the_path": {"before": {"eV_against_the_top_on_the_structures_mesh": -0.04, "parting_Si2–H4_Å": 1.73, "bonded": "Si to 2 Ni; H to 1 Ni (×2); Cl to 1 Ni"}, "top": {"eV_against_the_top_on_the_structures_mesh": 0.0, "parting_Si2–H4_Å": 2.1, "bonded": "Si to 2 Ni; H to 1 Ni (×2); Cl to 1 Ni"}, "after": {"eV_against_the_top_on_the_structures_mesh": -0.1, "parting_Si2–H4_Å": 2.69, "bonded": "Si to 2 Ni and 1 Si; H to 1 Ni; H to 1 Ni and 1 Si; Cl to 1 Ni"}}, "at_the_top": {"bonds_to_the_slab_Å": {"Si2–Ni(s)": [2.21, 2.25], "H3–Ni(s)": [1.57], "H4–Ni(s)": [1.52], "Cl5–Ni(s)": [2.39]}, "own_bonds_Å": {"Cl1–Si2": 2.06, "Si2–H3": 1.71, "Si2–Cl5": 2.18}, "bader_charge_e": -0.05, "bader_charges_e": {"Cl1": -0.71, "Si2": 1.9, "H3": -0.4, "H4": -0.18, "Cl5": -0.65}, "work_function_eV": {"the_layer_alone": 5.45, "with_it": 5.4}, "wavenumbers_cm-1": "440i 67 78 86 141 175 237 268 392 433 528 556 1008 1651 1795", "to_the_nearest_spectators_Å": ["H3–F(l) 2.81", "Cl5–F(l) 3.20", "Cl1–F(l) 3.30"], "structure_Å": "Cl1 0.00 0.00 3.39; Si2 -0.89 0.16 1.54; H3 -1.72 -1.33 1.49; H4 0.66 1.44 0.94; Cl5 -2.66 1.35 2.01; Ni(s) 0.33 0.62 -0.29; Ni(s) -1.35 -1.30 -0.05; Ni(s) -3.89 1.27 -0.04; F(l) -4.22 -2.45 2.13; F(l) -5.28 3.01 2.81; F(l) -0.10 -3.24 2.74"}}, "doubts": ["Some of these results are doubtful; see the notes after them."], "notes_on_the_results": {"doubts": ["On PET-MAD 8 of 56 starts of SiH2Cl2* broke up, so it may split where it reaches the slab, as most of those starts put it in a ready hole in the layer. Its state is only the lowest that stayed whole.", "On PET-MAD 42 of 112 starts of SiH2Cl2* on the clean face broke up, so it may split as it lands. Its state is only the lowest that stayed whole."]}, "run_times": ["a search for a fragment's layers with the learned potential PET-MAD (120 atoms): 4,139 s on 16 vCPUs (AMD EPYC).", "anneals by molecular dynamics, and relaxations with a learned potential, and not DFT (84 atoms): 119 s on one shared H100.", "relaxations with a learned potential, and not DFT (84 atoms): 1 s on one shared H100.", "rev-vdW-DF2 relaxation of a slab in our DFT code, 5 runs (84 atoms): 105 to 197 s each on 16 vCPUs (AMD EPYC).", "rev-vdW-DF2 single point on a slab in our DFT code, with a search for lower electronic states, 3 runs (84 to 89 atoms): 38 to 391 s each on 16 vCPUs (AMD EPYC).", "a search for a fragment's poses with the learned potential PET-MAD (77 atoms): 898 s on 16 vCPUs (AMD EPYC).", "a search for a step's saddles with the learned potential PET-MAD, 2 runs (77 to 89 atoms): 380 to 2,138 s each on 16 vCPUs (AMD EPYC).", "a search for a fragment's poses among spectators with the learned potential PET-MAD (89 atoms): 1,194 s on 16 vCPUs (AMD EPYC).", "rev-vdW-DF2 search for a saddle and its ends in our DFT code, with the learned potential PET-MAD choosing the steps (89 atoms): 834 s on 16 vCPUs (AMD EPYC).", "r²SCAN+rVV10 single point on a slab in our DFT code, with a search for lower electronic states, 2 runs (84 to 89 atoms): 141 to 178 s each on 16 vCPUs (AMD EPYC).", "optB88-vdW single point on a slab in our DFT code, with a search for lower electronic states, 2 runs (84 to 89 atoms): 53 to 66 s each on 16 vCPUs (AMD EPYC).", "RPBE single point on a slab in our DFT code, with a search for lower electronic states, 2 runs (84 to 89 atoms): 37 to 46 s each on 16 vCPUs (AMD EPYC).", "rev-vdW-DF2 force constants of an adsorbate by finite differences in our DFT code (89 atoms): 410 s on 16 vCPUs (AMD EPYC)."]}